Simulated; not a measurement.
{"formula": "Y2O2(SeO4)", "space_group": "I4_1/acd", "property": "large polarons", "method": {"name": "r²SCAN, by Fröhlich's model and Feynman's solution of it, from the band masses, the Born charges and the vibrations at Γ", "program": "dft", "known_error": "In our tests on six simple semiconductors and halides, the electrons' coupling lay within 20% of the value that follows from measurements in five (listed by Devreese, arXiv:cond-mat/0004497) and was half of it in CuCl (whose measured phonon we took from memory), and holes, edges of d or f bands and compounds of Pb, Bi or Po weren't tested."}, "notes": ["Spin–orbit coupling is left out. Where an edge is made of the levels of Se, other than s levels, it can change that carrier's mass severalfold, and the other values change with the mass.", "Masses are in electron masses, at the polar phonons' energy from each band edge, and α is the Fröhlich coupling. The model leaves out short-range forces, which can trap a carrier whatever its α.", "Here k is in the reciprocal vectors of the cell that is given.", "The remaining notes are on the crystal's structure and ground state.", "The gap in r²SCAN is typically 20 to 30% too narrow, by our tests."], "values": {"electron_frohlich_coupling": 2.67, "electron_polaron_binding_meV": 160, "electron_polaron_mass_m_e": 1.4, "hole_frohlich_coupling": null, "hole_polaron_binding_meV": null, "hole_polaron_mass_m_e": null, "mean_longitudinal_polar_phonon_meV": 58}, "structure": {"origin_choice": 2, "cell": {"a": 5.54, "c": 29.59}, "sites": [["Y", "16d", 0, 0.25, 0.0375], ["Se", "8a", 0, 0.25, 0.375], ["O", "16e", 0.2403, 0, 0.25], ["O", "32g", 0.1598, 0.0877, 0.8387]], "relaxed_in": "r²SCAN", "starting_structure": "a guess, made by putting other elements into another crystal's structure, and relaxing or resizing it with learned potentials"}, "ground_state": {"method": "r²SCAN", "program": "dft", "energy_above_hull_meV_per_atom": 0, "magnetic_order": "none"}, "notes_on_the_results": {"notes": ["ε∞ is 3.74 and ε₀ is 12.4, and 1/ε∞ − 1/ε₀, as a mean over directions, is 0.186. The longitudinal polar modes that screen most lie between 23 and 105 meV. One mean stands for them only roughly.", "Electrons, at Γ: the conductivity mass is 0.83, and α uses ⟨√m⟩² = 0.79. Summed over the polar modes, α is 2.67, and with a mean phonon of 58 meV the length √(ħ/2mω) is 9.1 Å. The polaron is bound by 160 meV, and its mass is 1.4.", "Holes, at a point near k = (0.46, 0, 0.17): by our interpolation, one of their bands is flat, or curves the other way, in some direction, so no mass is given, and the model isn't applied.", "Each band within 0.12 eV of an edge is calculated out to 0.4 Å⁻¹ from it, and interpolated smoothly between the calculated directions. The conductivity mass is from the carriers' mean squared speed in those bands, by Boltzmann's weights. Their kT is set to two fifths of the phonons' energy, so that a parabolic band's current would be carried at that energy.", "For the coupling and the range of masses, a band is taken as a parabola in each direction, which understates α and the polaron's mass where it flattens further out. Where it doesn't reach the phonons' energy, the parabola is fitted where it comes nearest to that, and is rough. In the coupling, a split-off band counts by its Boltzmann factor at 300 K, or is left out if it's over 0.04 eV away and flat in some direction. A polaron's mass is the conductivity mass times the factor that Feynman's whole solution gives for the ellipsoid that best fits its band."]}, "run_times": {"this_property": ["r²SCAN DFPT Γ-point phonons, permittivity and Born charges with their ground state (36 atoms, 25 k-points, further k-points of its own for the field's response): 72 s on 16 vCPUs (AMD EPYC).", "r²SCAN single point with band energies, 2 runs (36 atoms, 25 k-points): 19 s (bands at 49 k-points) and 41 s (bands at 197 k-points) on 16 vCPUs.", "r²SCAN single point with band energies, 3 runs (36 atoms, 25 k-points): from 17 s (bands at 1 k-point) to 19 s (bands at 3 k-points) on 4 vCPUs (Intel Xeon), summing to 54 s.", "r²SCAN single point with band energies (36 atoms, 25 k-points, bands at 197 k-points): 75 s on 16 vCPUs (Intel Xeon).", "Together these used 59 vCPU-minutes."]}}